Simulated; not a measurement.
{"series": "Pt(CH3C(O)CHC(CH2)O)(acac)* (acac is acetylacetonate, C5H7O2), on the clean faces of conductors", "what_changes": "the face", "about": "These values are gathered from the members' own records, and the series may have further members that aren't given here. A pair of members is compared in the methods that have both. The methods disagree on it if two put it in opposite orders, each by more than any stated margin, and it's otherwise too close to tell if one is within that margin. Signs are counted likewise. A percentage is null where the mean size is within the margin. Agreement between methods doesn't show that they're right.", "quantities": [{"quantity": "the energy of Pt(solid) + 10 CH4(g) + 4 H2O(g) → Pt(CH3C(O)CHC(CH2)O)(acac)* + 17.5 H2(g), in eV", "methods_and_checks": ["Plane-wave PAW DFT. rev-vdW-DF2 made the structures and vibrations, from starts that learned potentials proposed, and r²SCAN+rVV10, optB88-vdW and RPBE are single points on those structures. optB88-vdW is close kin to rev-vdW-DF2, so their agreement shows little, and RPBE has no dispersion, so it binds large fragments too weakly. A star marks what is adsorbed. Each fragment is alone in its cell on a clean face, where a film that grows is crowded and rough. Energies are electronic, with no zero-point energy unless they say so. Against 9 binding energies of H, O and small molecules on Ru, Rh and Ir, derived from measurements, the mean absolute error was 0.33 eV (29% of the mean size) in rev-vdW-DF2, 0.49 (43%) in r²SCAN+rVV10, 0.33 (29%) in optB88-vdW and 0.29 (25%) in RPBE. In rev-vdW-DF2, all of them were too strong. RPBE's error is mostly that of NH₃ and two alkanes, which it binds too weakly or not at all. In rev-vdW-DF2, 7 differences between them of over 0.2 eV (0.61 on average) were 25% off, and 100% had the right sign. So rev-vdW-DF2 missed our pass mark (0.2 eV and 25%, with differences under 50% off and 85% right in sign). Trends between faces are barely tested. No measured case had a halogen, a precursor or a large ligand, or was on Mo or a compound. In all 26 whole reactions that were checked against tabulated enthalpies (of metal halides, carbonyls and RuO₄), all four methods put the way from the gaseous precursor to the film too far uphill, by a mean 1.6 to 1.9 eV a molecule (47% to 57% of the mean size). Their spread doesn't show this error, and how it's shared among the steps is unknown."], "members": [{"member": "Pt(111)", "rev-vdW-DF2": 9.89, "r²SCAN+rVV10": 10.58, "optB88-vdW": 9.49, "RPBE": 14.76}, {"member": "PtSi(011)", "rev-vdW-DF2": 8.11, "r²SCAN+rVV10": 8.79, "optB88-vdW": 7.61, "RPBE": 11.52}], "agreement": {"margin": 0.05, "all methods but RPBE": {"on_each_member's_sign": {"agree": 2, "disagree": 0}, "on_each_pair's_order": {"agree": 1, "disagree": 0}}, "all methods": {"on_each_member's_sign": {"agree": 2, "disagree": 0}, "on_each_pair's_order": {"agree": 1, "disagree": 0}}, "r²SCAN+rVV10 against rev-vdW-DF2": {"on_each_member's_sign": {"agree": 2, "disagree": 0}, "on_each_pair's_order": {"agree": 1, "disagree": 0}, "mean_difference": 0.685, "mean_absolute_difference_as_percent_of_the_mean_size": 7.6, "mean_absolute_difference_in_changes_between_members_as_percent_of_their_mean_size": 0.6}, "optB88-vdW against rev-vdW-DF2": {"on_each_member's_sign": {"agree": 2, "disagree": 0}, "on_each_pair's_order": {"agree": 1, "disagree": 0}, "mean_difference": -0.45, "mean_absolute_difference_as_percent_of_the_mean_size": 5.0, "mean_absolute_difference_in_changes_between_members_as_percent_of_their_mean_size": 5.6}, "RPBE against rev-vdW-DF2": {"on_each_member's_sign": {"agree": 2, "disagree": 0}, "on_each_pair's_order": {"agree": 1, "disagree": 0}, "mean_difference": 4.14, "mean_absolute_difference_as_percent_of_the_mean_size": 46.0, "mean_absolute_difference_in_changes_between_members_as_percent_of_their_mean_size": 82.0}}}]}